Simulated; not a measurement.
{"formula": "C20H15NS", "space_group": "P2_1", "property": "effective masses", "method": {"name": "r²SCAN+rVV10 without spin–orbit coupling or phonons, as the bare bands' conductivity masses, averaged over each edge's carriers at 300 K", "program": "The DFT code and BoltzTraP2 26.3.1"}, "notes": ["A carrier's mass is the harmonic mean over directions.", "The distance to the next band is the least at one k-point, among the states within 0.1 eV of the edge.", "A density-of-states mass gives the effective density of states at 300 K, and can lie under the conductivity mass where a band isn't parabolic.", "Coordinates of k are in the reciprocal axes of the conventional cell.", "The remaining notes are on the crystal's structure and ground state.", "In a crystal of molecules, the gap in r²SCAN+rVV10 was typically 35 to 45% narrower than by G₀W₀ in our tests."], "values": {"electron_mass_mₑ": 6.3, "electron_masses_by_direction_mₑ": {"at 8° from the normal to the bc plane": 4.5, "along b": 7.2, "at 8° from c": 9.0}, "electron_density_of_states_mass_mₑ": 6.9, "effective_density_of_conduction_states_at_300_K_per_cm3": 4.5e+20, "conduction_bottom_at": "near k = (0.5, 0.37, 0)", "distance_to_the_next_conduction_band_eV": 0.0, "hole_mass_mₑ": 8.0, "hole_masses_by_direction_mₑ": {"at 12° from [101]": 4.0, "along b": 12, "at 24° from a": 28}, "hole_density_of_states_mass_mₑ": 6.5, "effective_density_of_valence_states_at_300_K_per_cm3": 4.2e+20, "valence_top_at": "Γ", "distance_to_the_next_valence_band_eV": 0.0}, "structure": {"cell": {"a": 6.02, "b": 7.412, "c": 16.51, "beta": 98.57}, "sites": [["C", "2a", 0.0076, 0, 0.2662], ["C", "2a", 0.0188, 0.8868, 0.1943], ["C", "2a", 0.0328, 0.6808, 0.0527], ["C", "2a", 0.0855, 0.6909, 0.6372], ["C", "2a", 0.1091, 0.1013, 0.3955], ["C", "2a", 0.1507, 0.6285, 0.7185], ["C", "2a", 0.1589, 0.1807, 0.9094], ["C", "2a", 0.1438, 0.1923, 0.5403], ["C", "2a", 0.1667, 0.283, 0.8395], ["C", "2a", 0.2131, 0.882, 0.1571], ["C", "2a", 0.219, 0.7807, 0.0867], ["C", "2a", 0.2399, 0.1132, 0.4765], ["C", "2a", 0.2627, 0.203, 0.6188], ["C", "2a", 0.3402, 0.6991, 0.7736], ["C", "2a", 0.3214, 0.3474, 0.1812], ["C", "2a", 0.3985, 0.3216, 0.1081], ["C", "2a", 0.4214, 0.5575, 0.4273], ["C", "2a", 0.4603, 0.0469, 0.4939], ["C", "2a", 0.4806, 0.1353, 0.6356], ["C", "2a", 0.47, 0.2778, 0.2482], ["H", "2a", -0.0267, 0.2432, 0.5281], ["H", "2a", 0.0357, 0.6031, -0.0028], ["H", "2a", 0.1682, 0.7961, 0.6076], ["H", "2a", 0.1842, 0.263, 0.6671], ["H", "2a", 0.1629, 0.4125, 0.1861], ["H", "2a", 0.2896, 0.8969, 0.3434], ["H", "2a", 0.3026, 0.0995, 0.9344], ["H", "2a", 0.3172, 0.2826, 0.8107], ["H", "2a", 0.2525, 0.5028, 0.4149], ["H", "2a", 0.3563, 0.9636, 0.1823], ["H", "2a", 0.3699, 0.7819, 0.058], ["H", "2a", 0.3183, 0.3575, 0.0474], ["H", "2a", 0.4298, 0.6379, 0.3022], ["H", "2a", 0.4395, 0.2832, 0.3111], ["H", "2a", 0.4581, 0.4877, 0.554], ["N", "2a", 0.1639, 0.9886, 0.3354], ["S", "2a", 0.3481, 0.7119, 0.8787]], "relaxed_in": "r²SCAN+rVV10", "starting_structure": "a measured one from the Crystallography Open Database"}, "ground_state": {"method": "r²SCAN+rVV10", "program": "dft", "energy_above_hull_meV_per_atom": 179, "magnetic_order": "none"}, "notes_on_the_results": {"notes": ["The remaining notes are on the crystal's structure and ground state.", "Its volume ends 7% smaller than in the measured structure from which it began. The calculation leaves out thermal and zero-point expansion."], "on_the_method": {"known_error": "We have no test on crystals of molecules or on bands as narrow as its electrons' and holes', whose masses depend strongly on the functional, and whose real carriers often hop as small polarons."}}, "run_times": {"this_property": ["r²SCAN+rVV10 single point with band energies, 6 runs (74 atoms, 12 k-points): from 16 s (bands at 1 k-point) to 5.7 min (bands at 320 k-points) on 16 vCPUs (Intel Xeon), summing to 15 min.", "BoltzTraP2, band interpolation and Boltzmann transport (74 atoms, 6 bands, 409 irreducible k-points): 4 s on 4 vCPUs (AMD EPYC).", "Together these used 4.0 vCPU-hours."]}}